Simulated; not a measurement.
{"capacitor": "A film of wurtzite Al₀.₆₇Sc₀.₃₃N (0001), 8 cation planes thick, at the polar bulk's lattice, between Ru(0001) electrodes, with 1/3 N added for each outermost cation at the top face", "model": "It's a periodic stack at 0 K, which starts as one domain with abrupt, coherent interfaces, though the search may move their outermost anions. One slab of the electrode joins the film's top to the next image's bottom, which shorts the capacitor. The cell's area is 82.9 Å², each plane has 9 of the film's cations, and the electrodes are strained onto it. The alloy is one ordered arrangement, with the same composition in every layer, and its rarer cations in zigzag chains of neighbours across the film, so its gap can differ from a random alloy's. Unless a change is named, the film starts stoichiometric, in whole bilayers. Polarisation is counted from the flat, layered form's, so it points to the metal-polar face.", "method": "Plane-wave PAW DFT in VASP 6.6.1 at 520 eV, with 2 irreducible k-points, Gaussian smearing of 0.15 eV and no spin. For each face the learned potential PET-MAD proposed structures, from a basin-hopping search of the registry and the outermost atoms' places, at one orientation of the electrode. Where it found several low ones, they were ranked by three DFT steps each, in a film of 6 cation planes whose middle was held as in the bulk. The whole stack's atoms and its third cell vector were then relaxed in r²SCAN+rVV10, with PET-MAD proposing the steps. Every other method is a single point on that structure. A barrier is the distance from the Fermi level to the film's band edge, extrapolated to its outermost cations along the straight line of the electrostatic potential at its middle's atoms, whose slope is the field. In a polar (001) fluorite that line is fitted with a tail from each face, which falls to 31% a plane, so its field is the one that the middle would have without the faces' distortions. r²SCAN+rVV10's edges are those of a crystal that repeats the film's middle, on a Γ-centred mesh and without spin–orbit coupling. Each other method's edges are those, moved by its difference from r²SCAN+rVV10 in the bulk. r²SCAN+rVV10, PBEsol, LDA and RPBE, whose gaps are too small, are each self-consistent in the whole stack, as is TASK, whose gap is wider. The values with HSE06's edges keep r²SCAN+rVV10's potential and Fermi level in the stack. The polarisation is the Berry phase of the crystal that repeats the middle, and the displacement field adds the electrons' response to the film's field, by PBEsol's optical permittivity. A layer's offset is null where it lacks a fifth or more of the bulk's anions. A contact is a pair within 1.2 times the sum of its covalent radii, and isn't a bond where anions lie between two metals.", "known_errors": "These ideal interfaces miss our marks against measured ones, which are rough, oxidised and full of defects. Our 52 barriers with HSE06's edges are a mean of 0.6 eV (28%) off, counting three that we couldn't calculate as wholly wrong, and their changes between electrodes 0.47 eV (94%), with 71% of signs right. In GaN the Fermi level always came out too near the valence band, by up to 1.2 eV. In our own tests, HSE06 in the whole stack differed from its edges alone by a mean of 0.15 eV, and by up to 0.7 (25%). An electrode twice as thick moved two stacks' barriers by up to 0.07 eV (3%), and Quantum ESPRESSO matched VASP's PBEsol barriers to a mean of 0.01 eV (under 1%). The barriers' changes on switching also miss our mark. Eight are a mean of 0.7 eV (130%) from measured ones, which is worse than guessing no change. SrRuO₃'s screening length on BaTiO₃ is 2.1 and 3.4 times two measured ones. An electrode twice as thick moved two stacks' changes by 0.05 eV (14 and 10%). The four built-in voltages that we checked against measurements were a mean of 1.3 V (about 190%) off, and two had the wrong sign. These energies have no measured values to be checked against. Faces of nearly the same energy can have very different barriers, and the search can miss a lower one. Between HfO₂, Hf₀.₅Zr₀.₅O₂ and ZrO₂ on one electrode, beyond the usual shift between those films, 30% of the barriers differed by over 0.25 eV (14% of their mean), and the worst by 2.5 eV, which can reverse the change on switching. So such a difference may come from the face that was found, and not from the film or electrode.", "numerical_checks": {"polarised_upwards": "The relaxation took 4 DFT points, and left a largest force of 0.024 eV/Å. A single point with spin ended with no moment over 0.05 µB. A finer k-mesh moves PBEsol's barriers by up to 0.018 eV (0.6% of its gap), and the voltage across the film from 0.487 to 0.467 V (by 4%).", "polarised_downwards": "The relaxation took 10 DFT points, and left a largest force of 0.015 eV/Å. A single point with spin ended with no moment over 0.05 µB. A finer k-mesh moves PBEsol's barriers by up to 0.020 eV (0.7% of its gap), and the voltage across the film from 0.240 to 0.259 V (by 8%)."}, "the_film's_bulk": {"lattice": "stress-free", "atoms_in_its_cell": 12, "that_cell's_r²SCAN+rVV10_edges_A": [5.636, 5.657, 4.96], "angles_deg": [90.0, 90.0, 119.9], "gaps_eV": {"r²SCAN+rVV10": 3.28, "PBEsol": 2.8, "LDA": 2.75, "RPBE": 2.94, "TASK": 3.93, "HSE06": 4.2}, "the_polar_phase's_r²SCAN+rVV10_polarisation_across_the_film_uC_per_cm2": 106.3, "its_PBEsol_optical_permittivity": 5.7}, "the_electrodes": {"crystal": "hcp Ru", "face": "Ru(0001)", "r²SCAN+rVV10_bulk_a_b_c_A": [2.699, 2.699, 4.255], "principal_strains_to_fit_the_film_percent": [0.8, 0.3], "atomic_planes": 6, "atoms_in_its_first_plane": {"Ru": 13}}, "on_switching": {"about": "Each polarity has its own lowest interfaces, so these include any change in their bonding or registry, which a real electrode may not follow. The effective screening length is ε₀ times the barrier's change over the displacement field's, and is negative where that bonding outweighs the imperfect screening.", "the_bottom_electrode": {"electron_barrier_with_the_polarisation_pointing_away_less_towards_it_eV": {"r²SCAN+rVV10": -0.29, "PBEsol": -0.29, "LDA": -0.27, "RPBE": -0.28, "TASK": -0.3, "the_methods_agree_in_sign": "yes", "PBEsol_on_a_finer_k-mesh": -0.25}, "r²SCAN+rVV10_effective_screening_length_A": -0.012}, "the_top_electrode": {"electron_barrier_with_the_polarisation_pointing_away_less_towards_it_eV": {"r²SCAN+rVV10": 0.11, "PBEsol": 0.04, "LDA": 0.06, "RPBE": 0.07, "TASK": 0.17, "the_methods_agree_in_sign": "too close to tell", "PBEsol_on_a_finer_k-mesh": 0.05}, "r²SCAN+rVV10_effective_screening_length_A": 0.004}, "built-in_voltage_as_the_top's_electron_barrier_less_the_bottom's_interpolated_to_no_displacement_field_V": {"r²SCAN+rVV10": 0.39, "PBEsol": 0.36, "LDA": 0.36, "RPBE": 0.37, "TASK": 0.44, "the_methods_agree_in_sign": "yes"}, "mean_of_the_two_electron_barriers_upwards_less_downwards_eV": {"r²SCAN+rVV10": -0.2, "PBEsol": -0.17, "LDA": -0.17, "RPBE": -0.18, "TASK": -0.24, "the_methods_agree_in_sign": "yes"}, "energy_polarised_upwards_less_downwards_J_per_m2": {"r²SCAN+rVV10": -1.16, "PBEsol": -1.11, "LDA": -1.1, "RPBE": -1.15, "the_methods_agree_in_sign": "yes", "PBEsol_on_a_finer_k-mesh": -1.1}, "r²SCAN+rVV10_voltage_on_the_top_electrode_that_would_make_both_equally_stable_to_first_order_V": 0.54}, "what_the_change_does": {"about": "These are against the same capacitor with no change. The changed face was searched afresh, so they include any change in its reconstruction or registry, which can outweigh a small change's own effect. The N comes from N₂ at 0 K, with no zero-point energy or correction of the molecule's binding.", "without_the_change": "It stays polar, with 102% of the bulk's polarisation across its middle.", "polarised_upwards": {"outcome": "It stays polar, with 102% of the bulk's polarisation across its middle.", "shift_of_the_top's_electron_barrier_eV": {"the_methods_agree_in_sign": "yes"}, "energy_of_the_change_eV_for_each_atom_added": {"r²SCAN+rVV10": -1.21, "PBEsol": -1.17, "LDA": -1.53, "RPBE": -0.55, "the_methods_agree_in_sign": "yes", "PBEsol_on_a_finer_k-mesh": -1.14}}, "polarised_downwards": {"outcome": "It stays polar, with 99% of the bulk's polarisation across its middle.", "shift_of_the_top's_electron_barrier_eV": {"r²SCAN+rVV10": 0.55, "PBEsol": 0.49, "LDA": 0.49, "RPBE": 0.5, "TASK": 0.63, "the_methods_agree_in_sign": "yes"}, "energy_of_the_change_eV_for_each_atom_added": {"r²SCAN+rVV10": 0.79, "PBEsol": 0.76, "LDA": 0.37, "RPBE": 1.43, "the_methods_agree_in_sign": "yes", "PBEsol_on_a_finer_k-mesh": 0.77}}}, "polarised_upwards": {"outcome": "It stays polar, with 102% of the bulk's polarisation across its middle.", "between_the_outermost_cation_planes_A": 17.43, "barriers_at_the_bottom_and_top_eV": {"HSE06's edges on r²SCAN+rVV10's line-up": {"for_electrons": [1.74, 2.23], "for_holes": [2.5, 2.01]}, "r²SCAN+rVV10": {"for_electrons": [1.41, 1.9], "for_holes": [1.92, 1.43]}, "PBEsol": {"for_electrons": [1.11, 1.6], "for_holes": [1.73, 1.24]}, "LDA": {"for_electrons": [1.08, 1.55], "for_holes": [1.71, 1.24]}, "RPBE": {"for_electrons": [1.22, 1.7], "for_holes": [1.76, 1.28]}, "TASK": {"for_electrons": [1.8, 2.31], "for_holes": [2.17, 1.66]}, "PBEsol_on_a_finer_k-mesh": {"for_electrons": [1.13, 1.6], "for_holes": [1.71, 1.24]}}, "upward_field_in_the_film_MV_per_cm": {"r²SCAN+rVV10": 2.8, "PBEsol": 2.8, "LDA": 2.7, "RPBE": 2.8, "TASK": 2.9}, "r²SCAN+rVV10_in_the_middle": {"upward_polarisation_of_its_structure_at_no_field_uC_per_cm2": 108.5, "upward_displacement_field_uC_per_cm2": 109.9, "strain_across_the_film_percent": 0.4}, "r²SCAN+rVV10_cation_planes_from_the_bottom": {"height_A": [0.0, 2.48, 4.96, 7.46, 9.95, 12.43, 14.9, 17.43], "cations'_offset_above_their_layer's_anions_A": [0.51, 0.51, 0.52, 0.52, 0.52, 0.51, 0.51, 0.56], "that_offset_in_the_bulk_A": [0.5, 0.5, 0.5, 0.5, 0.5, 0.5, 0.5, 0.5], "states_at_the_Fermi_level_per_eV_and_cation": [0.025, 0.0026, 0.00032, 5.6e-05, 0.00011, 0.00056, 0.0045, 0.034], "cations'_mean_Bader_charge_e": [2.2, 2.23, 2.23, 2.23, 2.23, 2.23, 2.23, 2.16]}, "r²SCAN+rVV10_interfaces": {"bottom": {"outermost_cations_to_the_electrode's_first_plane_A": 2.56, "that_plane's_buckling_A": 0.23, "outermost_non-metals'_heights_beyond_those_cations_A": {"N": [0.25, 0.26, 0.26, 0.43, 0.49, 0.55, 0.73, 0.79, 0.83]}, "contacts_from_the_film_to_the_electrode": [{"pair": "N–Ru", "per_nm2": 16.9, "shortest_and_mean_A": [2.06, 2.28]}, {"pair": "Al–Ru", "per_nm2": 13.3, "shortest_and_mean_A": [2.68, 2.91]}, {"pair": "Sc–Ru", "per_nm2": 13.3, "shortest_and_mean_A": [2.69, 3.13]}], "Bader_charge_of_the_electrode's_nearer_half_e_per_nm2": 2.07, "outermost_non-metals'_mean_Bader_charges_e": {"N": -1.92}, "search": "PET-MAD relaxed 192 structures, and DFT tried 2. In J/m² over the chosen one they had 0.00, 0.30 in r²SCAN+rVV10, roughly, and 0.00, 0.29 on PET-MAD."}, "top": {"outermost_cations_to_the_electrode's_first_plane_A": 2.8, "that_plane's_buckling_A": 0.13, "outermost_non-metals'_heights_beyond_those_cations_A": {"N": [-0.62, -0.59, -0.59, -0.59, -0.59, -0.53, -0.53, -0.5, -0.49, 1.56, 1.71, 1.73]}, "contacts_from_the_film_to_the_electrode": [{"pair": "N–Ru", "per_nm2": 10.9, "shortest_and_mean_A": [1.95, 1.98]}, {"pair": "Al–Ru", "per_nm2": 8.4, "shortest_and_mean_A": [2.79, 3.02]}, {"pair": "Sc–Ru", "per_nm2": 13.3, "shortest_and_mean_A": [2.87, 3.31]}], "Bader_charge_of_the_electrode's_nearer_half_e_per_nm2": -0.17, "outermost_non-metals'_mean_Bader_charges_e": {"N": -1.96}, "search": "PET-MAD relaxed 192 structures, and DFT tried 4. In J/m² over the chosen one they had 0.00, 0.01, 0.02, 0.03 in r²SCAN+rVV10, roughly, and 0.00, 0.01, 0.03, 0.03 on PET-MAD."}}, "r²SCAN+rVV10_structure": {"formula": "Al48N75Sc24Ru78", "cell_A": [[0.0, 9.81, 0.0], [-8.455, 4.905, 0.0], [0.012, -3.796, 33.315]], "only_these_atoms_are_printed": "those from 0.7 Å inside the outermost cations' planes to 3.7 Å outside", "atoms_x_y_z_A": "Ru -5.31 6.37 -2.68; Ru -3.45 8.23 -2.66; Ru -2.84 5.72 -2.64; Ru -6.08 8.89 -2.61; Ru -1.44 10.21 -2.60; Ru -2.11 2.91 -2.58; Ru -4.60 3.65 -2.55; Ru -0.84 7.57 -2.52; Ru -4.04 10.79 -2.52; Ru -6.67 11.63 -2.49; Ru -7.17 4.51 -2.48; Ru -0.29 4.89 -2.46; Ru -7.97 7.15 -2.45; N -3.87 6.69 -0.83; N -1.07 1.79 -0.79; N -6.68 7.96 -0.73; N -3.89 3.21 -0.55; N -1.07 7.93 -0.49; N -6.66 11.60 -0.43; N -6.55 4.87 -0.26; N -3.64 9.86 -0.26; N -0.70 4.87 -0.25; Sc -2.81 4.91 -0.07; Sc -0.16 9.76 -0.04; Sc -5.73 9.82 -0.04; Al -5.66 6.52 -0.02; Al -2.85 1.72 -0.01; Al -8.43 8.11 0.01; Al -2.85 8.14 0.01; Al -5.67 13.06 0.07; Al -8.43 11.46 0.09; N -5.60 6.60 16.81; N -0.17 9.86 16.84; N -8.43 8.06 16.84; N -2.67 8.05 16.84; N -8.38 11.50 16.84; N -5.58 12.93 16.89; N -2.77 1.77 16.90; N -2.99 4.91 16.93; N -5.75 9.78 16.93; Al -6.60 8.12 17.27; Al -3.78 6.59 17.30; Al -0.83 8.17 17.40; Al -0.95 1.65 17.42; Al -6.58 11.41 17.45; Al -3.78 3.27 17.50; Sc -6.63 4.85 17.51; Sc -0.96 4.90 17.51; Sc -3.70 9.78 17.51; N -7.94 13.19 18.98; N -3.97 7.07 19.14; N -6.71 7.93 19.15; Ru -6.85 11.96 20.17; Ru -8.30 7.43 20.18; Ru -5.59 6.66 20.21; Ru -6.21 9.49 20.21; Ru -2.33 3.33 20.22; Ru -3.55 8.66 20.23; Ru -1.69 10.52 20.23; Ru -1.00 7.86 20.24; Ru -2.88 5.89 20.25; Ru -4.28 11.23 20.25; Ru -4.88 4.02 20.26; Ru -7.51 4.84 20.26; Ru -0.42 5.22 20.31"}}, "polarised_downwards": {"outcome": "It stays polar, with 99% of the bulk's polarisation across its middle.", "between_the_outermost_cation_planes_A": 17.37, "barriers_at_the_bottom_and_top_eV": {"HSE06's edges on r²SCAN+rVV10's line-up": {"for_electrons": [2.04, 2.34], "for_holes": [2.12, 1.81]}, "r²SCAN+rVV10": {"for_electrons": [1.7, 2.0], "for_holes": [1.54, 1.24]}, "PBEsol": {"for_electrons": [1.4, 1.64], "for_holes": [1.35, 1.11]}, "LDA": {"for_electrons": [1.35, 1.61], "for_holes": [1.35, 1.09]}, "RPBE": {"for_electrons": [1.51, 1.77], "for_holes": [1.39, 1.13]}, "TASK": {"for_electrons": [2.1, 2.48], "for_holes": [1.78, 1.4]}, "PBEsol_on_a_finer_k-mesh": {"for_electrons": [1.38, 1.64], "for_holes": [1.37, 1.11]}}, "upward_field_in_the_film_MV_per_cm": {"r²SCAN+rVV10": 1.8, "PBEsol": 1.4, "LDA": 1.5, "RPBE": 1.5, "TASK": 2.2}, "r²SCAN+rVV10_in_the_middle": {"upward_polarisation_of_its_structure_at_no_field_uC_per_cm2": -104.7, "upward_displacement_field_uC_per_cm2": -103.8, "strain_across_the_film_percent": -0.1}, "r²SCAN+rVV10_cation_planes_from_the_bottom": {"height_A": [0.0, 2.51, 4.98, 7.45, 9.93, 12.41, 14.9, 17.37], "cations'_offset_above_their_layer's_anions_A": [-0.53, -0.49, -0.49, -0.5, -0.5, -0.49, -0.49, -0.47], "that_offset_in_the_bulk_A": [-0.5, -0.5, -0.5, -0.5, -0.5, -0.5, -0.5, -0.5], "states_at_the_Fermi_level_per_eV_and_cation": [0.049, 0.013, 0.0015, 0.0004, 0.00013, 0.00033, 0.0036, 0.02], "cations'_mean_Bader_charge_e": [2.13, 2.23, 2.23, 2.23, 2.23, 2.23, 2.23, 2.22]}, "r²SCAN+rVV10_interfaces": {"bottom": {"outermost_cations_to_the_electrode's_first_plane_A": 2.54, "that_plane's_buckling_A": 0.2, "outermost_non-metals'_heights_beyond_those_cations_A": {"N": [-0.57, -0.57, -0.57, -0.56, -0.55, -0.55, -0.53, -0.51, -0.41]}, "contacts_from_the_film_to_the_electrode": [{"pair": "Al–Ru", "per_nm2": 15.7, "shortest_and_mean_A": [2.61, 2.87]}, {"pair": "Sc–Ru", "per_nm2": 14.5, "shortest_and_mean_A": [2.76, 3.25]}], "Bader_charge_of_the_electrode's_nearer_half_e_per_nm2": -4.14, "outermost_non-metals'_mean_Bader_charges_e": {"N": -2.2}, "search": "PET-MAD relaxed 192 structures, and DFT tried 2. In J/m² over the chosen one they had 0.00, 0.01 in r²SCAN+rVV10, roughly, and 0.00, 0.03 on PET-MAD."}, "top": {"outermost_cations_to_the_electrode's_first_plane_A": 2.79, "that_plane's_buckling_A": 0.23, "outermost_non-metals'_heights_beyond_those_cations_A": {"N": [-0.13, 0.04, 0.11, 0.63, 0.64, 0.66, 0.74, 0.77, 0.79, 1.5, 1.99, 2.04]}, "contacts_from_the_film_to_the_electrode": [{"pair": "N–Ru", "per_nm2": 21.7, "shortest_and_mean_A": [1.87, 2.14]}, {"pair": "Sc–Ru", "per_nm2": 14.5, "shortest_and_mean_A": [2.88, 3.36]}, {"pair": "Al–Ru", "per_nm2": 9.6, "shortest_and_mean_A": [2.92, 3.05]}], "bonds_between_non-metals": [{"pair": "N–N", "per_nm2": 1.2, "shortest_and_mean_A": [1.39, 1.39]}], "Bader_charge_of_the_electrode's_nearer_half_e_per_nm2": 4.36, "outermost_non-metals'_mean_Bader_charges_e": {"N": -1.63}, "search": "PET-MAD relaxed 192 structures, and DFT tried 4. In J/m² over the chosen one they had 0.01, 0.01, 0.11, 0.00 in r²SCAN+rVV10, roughly, and -0.05, -0.05, -0.01, 0.00 on PET-MAD."}}, "r²SCAN+rVV10_structure": {"formula": "Al48N75Sc24Ru78", "cell_A": [[0.0, 9.81, 0.0], [-8.455, 4.905, 0.0], [-1.687, 2.927, 33.238]], "only_these_atoms_are_printed": "those from 0.7 Å inside the outermost cations' planes to 3.7 Å outside", "atoms_x_y_z_A": "Ru -7.47 6.26 -2.61; Ru -4.92 5.52 -2.60; Ru -0.96 9.30 -2.58; Ru -6.83 13.45 -2.58; Ru -5.55 8.15 -2.57; Ru -6.15 10.81 -2.56; Ru -8.12 8.87 -2.56; Ru -1.63 2.09 -2.55; Ru -4.24 2.82 -2.55; Ru -3.61 10.05 -2.55; Ru -2.95 7.43 -2.47; Ru -0.30 6.65 -2.46; Ru -2.31 4.73 -2.42; Al -1.81 6.41 -0.06; Al -1.77 3.09 -0.05; Al -4.62 11.31 -0.02; Al -7.45 12.96 -0.02; Al -4.65 8.02 -0.02; Al -7.44 6.40 -0.01; Sc -4.66 4.74 0.03; Sc -1.84 9.67 0.07; Sc -7.43 9.67 0.08; N -2.56 4.75 0.41; N -0.02 6.56 0.51; N -2.84 7.86 0.53; N -8.24 14.58 0.55; N -5.38 9.67 0.55; N -5.65 12.78 0.56; N -2.83 1.65 0.57; N -8.45 7.90 0.57; N -5.64 6.53 0.57; N -1.93 9.67 17.24; Al -8.36 11.44 17.29; Al -2.71 11.35 17.30; Al -5.50 12.89 17.31; Al -8.42 7.86 17.32; Al -5.54 6.47 17.36; Al -2.70 8.00 17.38; Sc -8.28 14.52 17.40; N -4.78 4.78 17.41; Sc -2.62 4.78 17.42; N -7.65 9.63 17.48; Sc -5.43 9.72 17.53; N -4.43 11.50 18.00; N -7.22 12.71 18.01; N -7.29 6.54 18.03; N -1.68 2.93 18.11; N -1.56 6.65 18.14; N -4.48 7.92 18.16; N -7.55 9.62 18.87; N -3.27 5.00 19.36; N -0.51 9.89 19.41; Ru -7.29 5.61 20.07; Ru -4.26 11.74 20.07; Ru -6.85 12.61 20.08; Ru -1.75 1.33 20.10; Ru -4.97 4.64 20.10; Ru -0.30 5.79 20.12; Ru -5.39 7.37 20.15; Ru -3.59 9.15 20.17; Ru -0.97 8.25 20.20; Ru -2.12 3.75 20.21; Ru -8.02 8.12 20.21; Ru -2.83 6.64 20.24; Ru -6.18 9.94 20.30"}}, "run_times": ["r²SCAN+rVV10 relaxation of the film's bulk crystal in VASP (12 atoms): 1,844 s on 32 vCPUs (AMD EPYC).", "r²SCAN+rVV10, PBEsol, LDA, RPBE, TASK band edges of the film's bulk crystal in VASP (12 atoms): 82 s on 32 vCPUs (Intel Xeon).", "HSE06 band edges of the film's bulk crystal in VASP (12 atoms): 927 s on 32 vCPUs (AMD EPYC).", "r²SCAN+rVV10 Berry phases and PBEsol optical permittivity of the film's bulk crystal in VASP (12 atoms): 672 s on 32 vCPUs (AMD EPYC).", "r²SCAN+rVV10 relaxation of an electrode's bulk crystal in VASP (2 atoms): 217 s on 16 vCPUs (AMD EPYC).", "r²SCAN+rVV10 relaxation and single points of a molecule in VASP (2 atoms): 178 s on 16 vCPUs (AMD EPYC).", "search for an interface's structure with the learned potential PET-MAD, 4 runs (150 to 153 atoms): 624 to 887 s each on 32 vCPUs (AMD EPYC, Intel Xeon).", "first relaxation of a capacitor with the learned potential PET-MAD, 14 runs (186 to 225 atoms): 15 to 29 s each on 8 vCPUs (AMD EPYC, Intel Xeon).", "r²SCAN+rVV10 relaxation of a capacitor in VASP, with steps from PET-MAD, 15 runs (186 to 225 atoms): 2,527 to 11,073 s each on 32 vCPUs (AMD EPYC, Intel Xeon).", "r²SCAN+rVV10 single point of a capacitor in VASP, with Bader charges by critic2, 3 runs (222 to 225 atoms): 2,014 to 2,229 s each on 32 vCPUs (AMD EPYC, Intel Xeon).", "PBEsol, LDA, RPBE single points of a capacitor in VASP, 3 runs (222 to 225 atoms): 1,936 to 2,739 s each on 32 vCPUs (AMD EPYC, Intel Xeon).", "PBEsol single point of a capacitor in VASP, 3 runs (222 to 225 atoms): 1,441 to 3,032 s each on 32 vCPUs (AMD EPYC, Intel Xeon).", "r²SCAN+rVV10 single point of a capacitor with spin in VASP, 3 runs (222 to 225 atoms): 3,323 to 4,438 s each on 32 vCPUs (AMD EPYC, Intel Xeon).", "TASK single point of a capacitor in VASP, 3 runs (222 to 225 atoms): 1,996 to 2,313 s each on 32 vCPUs (AMD EPYC, Intel Xeon).", "r²SCAN+rVV10 band edges and Berry phase of a crystal that repeats the film's middle in VASP, 3 runs (12 atoms): 81 to 115 s each on 32 vCPUs (AMD EPYC, Intel Xeon)."]}